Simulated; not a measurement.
{"material": "amorphous Al₇₅Sc₂₅ oxide", "nominal_atomic_percent": {"Al": 30.0, "O": 60.0, "Sc": 10.0}, "how_its_cells_were_made": "The learned potential PET-MAD-S 1.6 cooled 6 melts of about 100 atoms (starting temperature 3200 to 3600 K) at 71 to 79 K/ps, with its pressure corrected to DFT's, to 45% of their starting temperature, and then to 300 K in a few ps. VASP, in r²SCAN+rVV10 without spin, then relaxed each glass's atoms and volume at 0 K. Springs kept the hot anions from pairing. So fast a quench leaves more disorder than a real glass has, and the composition may really crystallise or unmix.", "cell": "Number 3 of 6. One cell's values scatter about the glass's.", "atoms_in_the_cell": {"Al": 30, "O": 60, "Sc": 10}, "structure": {"method": "A learned potential's quench, last relaxed in r²SCAN+rVV10 by our DFT code.", "cubic_cell_side_angstrom": 10.355, "positions_angstrom": {"Al": [[8.88, 1.0, 6.21], [2.97, 7.04, 1.57], [8.59, 5.2, 0.73], [6.71, 9.81, 0.65], [1.64, 4.1, 7.68], [9.28, 9.27, 2.09], [5.81, 1.5, 6.55], [0.81, 8.47, 10.22], [2.96, 2.75, 0.85], [0.28, 3.12, 5.19], [2.09, 2.26, 3.34], [4.72, 0.67, 3.79], [0.72, 8.87, 6.95], [7.27, 0.4, 3.42], [5.46, 8.21, 4.57], [9.57, 5.95, 8.19], [0.88, 5.14, 2.87], [8.66, 6.58, 3.75], [0.74, 6.26, 5.6], [1.15, 5.34, 10.35], [3.57, 6.27, 6.72], [6.77, 9.2, 7.48], [8.16, 8.02, 9.81], [2.59, 7.94, 4.33], [4.81, 3.91, 6.76], [9.98, 9.49, 4.5], [1.95, 10.16, 2.09], [8.44, 1.17, 9.17], [3.78, 9.15, 7.07], [7.35, 3.98, 9.03]], "O": [[8.88, 3.71, 10.14], [3.46, 7.59, 7.76], [5.8, 4.67, 8.19], [3.41, 3.22, 2.62], [8.65, 0.44, 4.4], [9.06, 6.43, 9.82], [2.49, 4.28, 0.08], [1.63, 2.4, 7.74], [3.56, 3.48, 5.41], [2.51, 6.35, 5.29], [9.78, 1.15, 0.01], [5.01, 5.61, 5.94], [0.06, 4.91, 1.33], [8.99, 2.71, 5.45], [8.88, 8.32, 3.59], [3.26, 4.83, 7.75], [5.87, 4.45, 2.98], [2.65, 8.44, 2.62], [0.73, 3.56, 3.52], [6.27, 3.11, 5.92], [8.13, 6.08, 2.19], [4.36, 6.42, 0.71], [4.57, 0.79, 5.51], [6.12, 1.76, 3.41], [3.1, 0.65, 3.17], [7.22, 0.46, 6.72], [7.78, 5.66, 4.95], [6.81, 8.05, 0.68], [5.88, 9.64, 3.62], [9.52, 1.36, 7.84], [2.48, 5.8, 2.74], [1.38, 1.73, 4.95], [8.18, 3.05, 2.41], [0.65, 5.09, 8.72], [5.51, 0.65, 0.84], [5.14, 9.9, 7.95], [10.35, 7.04, 6.99], [4.56, 2.27, 7.59], [6.43, 8.12, 6.01], [6.75, 4.87, 0.3], [10.33, 6.09, 4.02], [6.97, 2.21, 9.13], [9.56, 8.52, 0.59], [1.65, 6.99, 0.34], [0.77, 4.53, 6.16], [2.25, 10.06, 7.11], [8.24, 4.95, 7.72], [1.46, 1.87, 1.69], [5.03, 6.94, 3.43], [3.89, 8.62, 5.3], [1.78, 9.77, 0.42], [0.44, 9.07, 8.66], [7.92, 10.33, 1.85], [7.61, 9.9, 9.42], [9.8, 9.8, 6.22], [2.91, 1.52, 9.88], [7.53, 7.71, 8.16], [1.05, 8.38, 5.09], [0.35, 9.95, 2.88], [4.72, 3.14, 0.26]], "Sc": [[4.07, 4.78, 3.89], [4.82, 1.35, 9.43], [9.81, 2.63, 1.3], [4.42, 4.91, 9.71], [6.1, 6.35, 1.78], [1.08, 0.81, 9.06], [2.84, 1.64, 6.34], [6.87, 6.16, 6.76], [6.22, 2.96, 1.65], [7.42, 3.64, 4.37]]}}, "density": {"method": "The volume that VASP's r²SCAN+rVV10 gave after the learned potential's quench.", "known_error": "It was 4% from the measured density (root mean square) in 45 oxide glasses and dense films.", "g_per_cm3": 3.32}, "thermal_conductivity": {"method": "Calculated by the harmonic theory of Allen and Feldman, in r²SCAN+rVV10 without spin, by our plane-wave PAW DFT code. That relaxed the cell's atoms again at its volume, to 0.003 eV/Å, and found its force constants by perturbation theory, at 500 eV and Γ. They were interpolated to 4×4×4 wavevectors, with the long-ranged forces of the Born charges. A mode's diffusivity sums its couplings to the others by the heat flux, and we gave that sum's delta function a Gaussian's standard deviation of 1.4 meV, which is four spacings of the lower half of the modes. The modes have Bose–Einstein statistics, and the structure is frozen at every temperature. Anharmonicity, the long free paths of sound waves, any electrons' heat and a film's interfaces are left out.", "known_error": "It usually reads low, and it failed its check on films. For about 55 bulk oxide glasses at room temperature, it gave a median 0.8 of the measured value, and 0.65 to 1.1 for eight in ten. About a quarter of those were measured as diffusivities, which we multiplied by our own heat capacities. For 19 oxide and nitride films the median was 0.8 too, but that range was 0.5 to 1.6, and it predicted the changes between one laboratory's films no better than assuming none. In–Zn and In–Ga–Zn oxides read 0.45 to 0.75, and no oxide of Hf or Zr could be checked. Other temperatures are nearly unchecked, and the cold values can be much lower still, as Si₃N₄'s was at 100 K.", "at_300_k_w_per_m_k": 1.44, "along_x_y_and_z_at_300_k_w_per_m_k": [1.39, 1.43, 1.49], "by_temperature_w_per_m_k": {"100 K": 0.576, "150 K": 0.898, "200 K": 1.14, "250 K": 1.31, "300 K": 1.44, "400 K": 1.6, "500 K": 1.69, "600 K": 1.74}}, "dielectric_response": {"method": "Perturbation theory in r²SCAN+rVV10 by our DFT code, on a shifted 2×2×2 mesh, with the ions' part from the harmonic modes at Γ. One soft mode can dominate that part in a cell.", "known_error": "These weren't themselves checked against measurements. In 356 oxide cells both constants were a median 2% above those of a method in VASP, whose static constant erred by about 25% against measured oxides. That one was 1.6 to 1.8 times too high for five of nine films with much La or Zr, and only 0.4 to 0.6 of the four highest measured constants, those of Nb₂O₅, SrTa₂O₆, LaLuO₃ and a bismuth borate.", "electronic_dielectric_constant": 3.2, "static_dielectric_constant": 12.0, "mean_born_charges_e": {"Al": 2.79, "O": -1.99, "Sc": 3.57}}, "run_times": ["r²SCAN+rVV10 relaxation, perturbation theory with a field and Allen–Feldman sums in our DFT code (100 atoms): 342 s on 16 vCPUs (AMD EPYC)."]}